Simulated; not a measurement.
{"material": "amorphous SiO₂/largely crystalline HfO₂ with an oxide layer of 75% Be and 25% Mg", "family": "dipole layers between amorphous silica and largely crystalline hafnia", "design": {"dopant": "Be", "codopant": "Mg", "share": 25}, "added_cations_1e14_per_cm2": {"Be": 5.44, "Mg": 1.81}, "method": "Learned potentials made this structure. NEP89 quenched the two films, and PET-MAD relaxed them, and then, with every mass set to 25 u, melted the middle of the stack at 5000 K, held it at 3200 K for 4.5 ps, cooled it to 1400 K in 9 ps and then to 100 K, and relaxed it. r²SCAN at 500 eV (PAW, Γ point, dipole correction) then relaxed it for up to 12 steps, towards 0.12 eV/Å. Atoms tagged 0 stayed where the potentials put them, and those tagged 2 moved as one body. The undoped stacks' and crystalline oxides' values were calculated beforehand in the DFT code, with the same PAW files. A threshold shift is the vacuum step of a blank, which is the same stack with a layer of HfO₂, less this stack's.", "check_against_measurements": "This method missed its check: for six elements, differences between mean shifts were 0.32 V off, where 0.25 was allowed and predicting no change gives 0.44. That supports a large change's direction, and not its size. The other quantities are unchecked. No measured shift was compared for Be.", "limits": "There is no silicon channel, gate metal or fixed charge, and the layer was put at the interface by hand. The potentials have no explicit long-range electrostatics. PET-MAD's energies favour large dipoles more than r²SCAN's do, so it probably exaggerates differences between layers. The slab's free faces can set its gap. The melt's height is fixed by an assumed volume for each oxide, which the added thickness mostly repeats.", "note": "This is one small glass. Its step scatters from glass to glass by 0.6 to 1.2 V, depending on the layer, so only the mean of many is a prediction. A state's shares are as the DFT code divides it among the atoms, and another division would give other shares.", "zero_of_the_shifts": "The blank only adds HfO₂ to HfO₂, which should shift nothing, yet its vacuum step lies 0.26 ± 0.05 V from that of the stack with no layer, for an unknown cause. So the zero of these shifts is unsure by about that much, and those from the blank were mostly more negative than the measured ones.", "threshold_shift_of_all_cells_V": {"mean": 0.016, "standard_error": 0.08, "cells": 127, "mean_from_the_stack_with_no_layer": 0.277}, "r2SCAN": {"vacuum_step_hafnia_less_silica_eV": -0.52, "slab_gap_eV": 4.471, "highest_filled_state_shares": {"O": 0.95, "Si": 0.0, "Hf": 0.05, "Be": 0.0, "Mg": 0.0}, "lowest_empty_state_shares": {"O": 0.39, "Si": 0.0, "Hf": 0.61, "Be": 0.0, "Mg": 0.0}, "threshold_shift_V": -0.862, "largest_force_left_eV_per_angstrom": 0.117, "dopants": {"Be": {"effective_coordination_number": 3.02, "oxygen_bond_angstrom": 1.563, "share_of_its_oxygens_on_Si": 0.36, "share_of_its_oxygens_on_Hf": 0.57}, "Mg": {"effective_coordination_number": 3.78, "oxygen_bond_angstrom": 1.983, "share_of_its_oxygens_on_Si": 0.25, "share_of_its_oxygens_on_Hf": 0.62}}, "Si_O_Si_bridges": 45, "oxygens_on_one_Si": 6, "O_O_bonds": 0}, "structure_from_the_learned_potentials": {"cell_angstrom": [10.5, 10.5, 28.0], "elements": "O O O O O O O O Si O Si O O O Si O Si O O Si O Si O O Si Si Si O O O Si O O O Si O Si O O O Si O O O O O O O O Si Si Si Si O Si O O O O Si O O Si O Si O Si O O O Si Si Hf O O Hf Hf O O O O Hf O O O O O Hf O Hf O O O O Hf O O Hf O Hf O Hf O O O O O O Hf O O O O Hf Hf Hf O Hf O O Hf O O O Hf O Hf O O O Hf Hf O O Hf O Hf O O O Hf O Hf O O O Be Mg O Be O O Be O Be O Be Be O Mg", "tags": "0010101011011011001010000001111001010101011010001010001011110011101010112121222212122121111211212112121222112222121121221121221221221121111212111111111111111111", "positions_angstrom": [[5.346, 7.885, 5.692], [6.791, 5.822, 6.092], [5.949, 0.158, 10.153], [0.037, 2.566, 6.908], [6.343, 6.416, 12.199], [3.437, 4.273, 8.326], [8.739, 5.418, 12.309], [1.665, 0.792, 5.939], [3.636, 8.945, 11.328], [7.314, 2.178, 10.524], [1.586, 2.216, 6.702], [7.296, 4.986, 10.15], [0.298, 9.139, 10.574], [2.336, 8.826, 7.438], [7.454, 0.733, 9.747], [1.971, 3.194, 10.417], [7.77, 0.373, 6.54], [4.191, 5.452, 6.068], [7.797, 1.184, 12.965], [1.474, 7.513, 7.914], [6.753, 3.761, 12.491], [8.383, 5.905, 6.362], [7.542, 0.557, 8.136], [5.347, 9.317, 7.888], [9.937, 8.491, 6.152], [5.214, 8.133, 9.003], [2.143, 9.734, 6.077], [2.32, 2.514, 13.088], [4.042, 1.666, 15.386], [3.869, 8.372, 9.845], [10.126, 10.403, 11.331], [5.153, 6.782, 8.087], [8.458, 3.424, 8.227], [5.992, 0.084, 15.297], [2.932, 2.97, 9.142], [3.525, 0.073, 11.251], [5.375, 6.476, 6.49], [7.406, 8.945, 12.454], [8.534, 5.994, 7.987], [2.295, 8.28, 11.869], [9.028, 3.075, 6.729], [5.317, 1.588, 12.245], [9.893, 4.891, 9.96], [8.937, 9.77, 6.241], [0.433, 6.57, 11.761], [9.098, 7.178, 5.615], [3.725, 9.862, 5.636], [1.899, 6.135, 7.135], [8.775, 0.094, 10.444], [8.52, 4.809, 9.097], [6.351, 8.008, 11.782], [2.922, 4.879, 6.896], [5.168, 9.394, 6.259], [10.449, 7.977, 7.606], [10.066, 9.483, 14.5], [0.84, 8.941, 5.373], [6.38, 7.998, 10.128], [0.5, 1.27, 11.46], [9.883, 9.846, 12.862], [1.307, 2.658, 11.823], [6.382, 10.398, 5.826], [2.355, 1.893, 8.088], [1.098, 7.774, 10.905], [4.254, 2.231, 9.805], [6.901, 2.181, 12.133], [8.192, 1.866, 6.032], [4.74, 1.061, 10.788], [2.261, 3.598, 6.104], [1.552, 7.162, 9.485], [8.988, 4.465, 5.877], [10.13, 5.174, 11.539], [7.237, 5.139, 11.777], [3.882, 2.437, 22.202], [9.769, 5.926, 16.983], [2.593, 4.19, 22.572], [5.564, 7.483, 17.293], [1.216, 4.189, 21.102], [0.094, 9.439, 20.806], [7.874, 5.932, 20.612], [7.868, 9.434, 20.611], [0.169, 8.035, 14.97], [3.878, 9.437, 22.203], [6.637, 0.7, 18.732], [5.347, 5.938, 20.805], [5.033, 7.687, 22.624], [6.766, 4.182, 18.9], [2.62, 9.437, 20.62], [5.718, 4.278, 17.041], [1.108, 4.345, 15.253], [0.339, 4.162, 17.153], [9.628, 9.478, 17.074], [7.838, 7.686, 22.564], [1.31, 7.604, 19.019], [1.77, 4.224, 18.714], [1.216, 7.69, 21.104], [4.872, 8.585, 12.309], [2.588, 0.687, 22.574], [2.751, 3.112, 14.98], [3.826, 8.124, 18.121], [3.884, 5.937, 22.2], [9.712, 2.451, 16.937], [6.467, 4.189, 21.097], [4.499, 2.852, 17.791], [10.279, 7.69, 22.627], [5.034, 4.188, 22.625], [2.59, 7.69, 22.576], [3.192, 9.411, 14.626], [2.968, 6.614, 14.147], [9.127, 9.437, 22.195], [2.624, 5.941, 20.619], [0.096, 2.44, 20.806], [5.343, 9.44, 20.807], [4.883, 7.276, 15.397], [9.129, 2.438, 22.196], [5.402, 1.08, 16.965], [0.221, 0.684, 17.276], [5.03, 0.689, 22.627], [2.794, 2.188, 18.543], [7.837, 0.69, 22.56], [10.277, 0.688, 22.624], [0.225, 7.759, 17.321], [1.788, 2.346, 16.766], [7.84, 4.191, 22.573], [6.7, 7.627, 19.014], [6.46, 0.689, 21.095], [7.871, 2.446, 20.612], [8.106, 9.426, 18.53], [0.099, 5.94, 20.811], [10.281, 4.187, 22.626], [1.304, 0.876, 18.959], [1.214, 0.689, 21.102], [9.128, 5.936, 22.198], [6.936, 9.0, 16.909], [1.767, 6.38, 16.805], [6.463, 7.689, 21.094], [1.77, 9.475, 17.035], [2.768, 6.289, 18.505], [4.575, 5.695, 17.915], [9.204, 7.681, 18.733], [2.622, 2.435, 20.62], [8.24, 5.883, 18.506], [5.344, 2.44, 20.807], [8.152, 2.46, 18.446], [9.336, 4.154, 18.723], [6.96, 5.908, 16.891], [9.179, 0.713, 18.712], [1.985, 9.752, 15.492], [4.518, 0.303, 14.041], [3.796, 0.387, 18.043], [8.059, 10.147, 13.173], [0.619, 0.086, 15.121], [6.878, 2.578, 16.787], [3.662, 7.946, 14.569], [0.324, 3.894, 12.219], [3.058, 9.487, 17.99], [8.464, 9.735, 14.732], [4.102, 5.967, 14.926], [7.179, 9.698, 15.56], [4.279, 4.477, 15.369], [1.218, 6.294, 14.804]]}, "structure_after_r2SCAN": {"cell_angstrom": [10.5, 10.5, 28.0], "elements": "O O O O O O O O Si O Si O O O Si O Si O O Si O Si O O Si Si Si O O O Si O O O Si O Si O O O Si O O O O O O O O Si Si Si Si O Si O O O O Si O O Si O Si O Si O O O Si Si Hf O O Hf Hf O O O O Hf O O O O O Hf O Hf O O O O Hf O O Hf O Hf O Hf O O O O O O Hf O O O O Hf Hf Hf O Hf O O Hf O O O Hf O Hf O O O Hf Hf O O Hf O Hf O O O Hf O Hf O O O Be Mg O Be O O Be O Be O Be Be O Mg", "tags": "0010101011011011001010000001111001010101011010001010001011110011101010112121222212122121111211212112121222112222121121221121221221221121111212111111111111111111", "positions_angstrom": [[5.346, 7.885, 5.692], [6.791, 5.822, 6.092], [5.944, 0.18, 10.137], [0.037, 2.566, 6.908], [6.342, 6.468, 12.205], [3.437, 4.273, 8.326], [8.739, 5.482, 12.29], [1.665, 0.792, 5.939], [3.596, 8.987, 11.283], [7.252, 2.248, 10.451], [1.586, 2.216, 6.702], [7.299, 5.018, 10.143], [0.191, 9.092, 10.482], [2.336, 8.826, 7.438], [7.427, 0.786, 9.725], [1.95, 3.252, 10.374], [7.77, 0.373, 6.54], [4.191, 5.452, 6.068], [7.818, 1.287, 12.848], [1.474, 7.513, 7.914], [6.733, 3.834, 12.468], [8.383, 5.905, 6.362], [7.542, 0.557, 8.136], [5.347, 9.317, 7.888], [9.937, 8.491, 6.152], [5.214, 8.133, 9.003], [2.143, 9.734, 6.077], [2.32, 2.558, 12.974], [3.977, 1.943, 15.238], [3.853, 8.4, 9.809], [10.117, 10.418, 11.223], [5.153, 6.782, 8.087], [8.458, 3.424, 8.227], [5.921, 0.388, 15.025], [2.932, 2.97, 9.142], [3.532, 0.116, 11.228], [5.375, 6.476, 6.49], [7.342, 9.043, 12.381], [8.534, 5.994, 7.987], [2.218, 8.397, 11.797], [9.028, 3.075, 6.729], [5.299, 1.676, 12.187], [9.894, 4.918, 9.945], [8.937, 9.77, 6.241], [0.472, 6.549, 11.759], [9.098, 7.178, 5.615], [3.725, 9.862, 5.636], [1.899, 6.135, 7.135], [8.764, 0.171, 10.38], [8.52, 4.809, 9.097], [6.311, 8.048, 11.766], [2.922, 4.879, 6.896], [5.168, 9.394, 6.259], [10.449, 7.977, 7.606], [9.992, 9.688, 14.392], [0.84, 8.941, 5.373], [6.373, 8.005, 10.117], [0.548, 1.249, 11.316], [9.83, 9.92, 12.742], [1.276, 2.658, 11.742], [6.382, 10.398, 5.826], [2.355, 1.893, 8.088], [1.057, 7.781, 10.87], [4.259, 2.252, 9.771], [6.879, 2.27, 12.07], [8.192, 1.866, 6.032], [4.743, 1.09, 10.752], [2.261, 3.598, 6.104], [1.555, 7.147, 9.476], [8.988, 4.465, 5.877], [10.121, 5.177, 11.53], [7.236, 5.204, 11.766], [3.827, 2.739, 21.949], [9.706, 6.201, 16.752], [2.538, 4.492, 22.319], [5.502, 7.759, 17.064], [1.161, 4.491, 20.849], [0.039, 9.741, 20.552], [7.819, 6.234, 20.358], [7.813, 9.736, 20.358], [0.136, 8.257, 14.821], [3.824, 9.739, 21.95], [6.601, 1.021, 18.522], [5.292, 6.24, 20.551], [4.978, 7.989, 22.37], [6.719, 4.476, 18.643], [2.565, 9.739, 20.366], [5.674, 4.553, 16.789], [1.068, 4.608, 15.01], [0.281, 4.446, 16.925], [9.579, 9.759, 16.826], [7.783, 7.988, 22.31], [1.273, 7.896, 18.773], [1.71, 4.511, 18.476], [1.16, 7.992, 20.851], [4.811, 8.568, 12.257], [2.532, 0.989, 22.321], [2.708, 3.378, 14.801], [3.769, 8.399, 17.881], [3.829, 6.239, 21.947], [9.658, 2.738, 16.694], [6.412, 4.49, 20.844], [4.473, 3.125, 17.572], [10.224, 7.992, 22.374], [4.98, 4.49, 22.372], [2.535, 7.992, 22.322], [3.121, 9.661, 14.396], [2.945, 6.868, 13.92], [9.072, 9.739, 21.942], [2.569, 6.243, 20.366], [0.042, 2.741, 20.553], [5.288, 9.741, 20.554], [4.865, 7.551, 15.151], [9.074, 2.74, 21.942], [5.382, 1.335, 16.752], [0.173, 0.976, 17.045], [4.975, 0.99, 22.374], [2.765, 2.468, 18.312], [7.782, 0.992, 22.307], [10.222, 0.99, 22.371], [0.178, 8.03, 17.098], [1.735, 2.636, 16.545], [7.785, 4.492, 22.32], [6.656, 7.909, 18.758], [6.405, 0.991, 20.842], [7.816, 2.748, 20.359], [8.058, 9.72, 18.293], [0.044, 6.242, 20.558], [10.226, 4.488, 22.373], [1.26, 1.169, 18.712], [1.159, 0.991, 20.849], [9.074, 6.238, 21.945], [6.785, 9.383, 16.725], [1.708, 6.63, 16.577], [6.408, 7.991, 20.841], [1.73, 9.764, 16.813], [2.72, 6.563, 18.266], [4.523, 5.969, 17.668], [9.15, 7.974, 18.489], [2.567, 2.737, 20.367], [8.184, 6.172, 18.259], [5.289, 2.741, 20.553], [8.103, 2.75, 18.202], [9.289, 4.44, 18.486], [6.904, 6.199, 16.644], [9.137, 1.001, 18.466], [1.932, 10.019, 15.278], [4.382, 0.615, 13.871], [3.754, 0.661, 17.822], [8.015, 10.254, 13.044], [0.552, 0.336, 14.902], [6.83, 2.851, 16.536], [3.644, 8.207, 14.323], [0.23, 3.832, 12.159], [3.001, 9.768, 17.78], [8.388, 9.908, 14.591], [4.084, 6.238, 14.689], [7.063, 9.975, 15.34], [4.244, 4.749, 15.132], [1.202, 6.55, 14.585]]}, "run_times": ["melt and quench of 2 cells with the learned potential PET-MAD, 64 runs (160 atoms): 1,995 to 9,053 s each on 4 vCPUs (AMD EPYC, Intel Xeon).", "r²SCAN relaxation, 128 runs (160 atoms): 138 to 1,126 s each on 16 vCPUs (AMD EPYC, Intel Xeon).", "HSE06 single point, 4 runs (160 atoms): 583 to 738 s each on 16 vCPUs (Intel Xeon)."]}